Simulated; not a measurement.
{"formula": "Mg2Pd2AgZn5", "space_group": "P4/mbm", "property": "orbital make-up of the electronic states", "method": {"name": "r²SCAN, with Löwdin's projections of the states", "program": "our DFT code", "known_error": "In our tests on 61 crystals, our DFT code and VASP agreed within 0.05 eV on a centre and 1 point on a share nine times in ten, but another choice of orbitals often changes a share by 10 to 60% of itself, and typically moves a centre by 0.1 eV, or by 0.3 for an early metal's d and 0.7 for a metal's p."}, "notes": ["Our DFT code projects the states on free atoms' orbitals, made orthogonal by Löwdin's method, and our own script averages over energy, so counts and shares are approximate.", "A shell's centre is the mean energy of the middle 80% of its filled states, over all its element's atoms, and its marks are the means around their 10% and 90% points. Its count includes its share of the bonds, so a formally empty shell has one too.", "In our tests against measurement (in arXiv:1505.05245 and arXiv:2007.11150), r²SCAN put the d states of Zn and Cd 1.6 to 3.2 eV too high.", "Energies are from the Fermi level, and states are counted down to −12 eV, or −17 for Zn 3d. A shell may have gaps between its marks, so its centre is a mean and needn't be a level. Weight in a distant band can pull a mark far out, and the centre too.", "Densities of states are of both spins, and are converged to about 5%, except beside narrow peaks and in dips. Those at the Fermi level are averaged over about 0.1 eV, so beside a steep edge they take in its tail."], "caution": "Some of these results are doubtful; see the notes after them.", "structure": {"cell": {"a": 8.808, "c": 4.129}, "sites": [["Mg", "4g", 0.1728, 0.6728, 0], ["Pd", "4g", 0.3782, 0.8782, 0], ["Ag", "2a", 0, 0, 0], ["Zn", "2c", 0, 0.5, 0.5], ["Zn", "8j", 0.076, 0.2008, 0.5]], "relaxed_in": "r²SCAN", "starting_structure": "a calculated one from the Alexandria database"}, "values": {"filled_shells": {"Pd 4d": {"electrons_per_atom": 9.6, "centre_eV": -3.67, "lower_mark_eV": -5.3, "upper_mark_eV": -2.6}, "Ag 4d": {"electrons_per_atom": 9.9, "centre_eV": -5.29, "lower_mark_eV": -6.3, "upper_mark_eV": -4.4}, "Zn 3d": {"electrons_per_atom": 10.0, "centre_eV": -7.69, "lower_mark_eV": -8.1, "upper_mark_eV": -7.2}}, "states_at_the_fermi_level_per_eV_per_atom": 0.29, "mean_states_per_eV_per_atom_in_ranges_from_the_fermi_level": {"−1.5 to 0 eV": 0.29, "−0.3 to 0 eV": 0.26, "0 to 0.3 eV": 0.31, "0 to 1.5 eV": 0.3}, "shares_at_the_fermi_level_percent": {"Pd 4d": 9, "Ag 4d": 2, "Zn 3d": 1, "the rest": 89}, "states_at_the_fermi_level_per_eV_per_atom_of_its_element": {"Pd 4d": 0.13, "Ag 4d": 0.05, "Zn 3d": 0.006}}, "ground_state": {"method": "r²SCAN", "program": "our DFT code", "energy_above_hull_meV_per_atom": 70, "magnetic_order": "none"}, "notes_on_the_results": {"notes": ["Within 1.5 eV of the Fermi level the density of states, per eV and atom and averaged over about 0.1 eV, is highest (0.36) at −0.65 eV. Within 1.5 eV of the Fermi level it is lowest (0.23) at the upper end of that range.", "The rest of the states lies in shells that aren't named, such as most elements' outer s, or in no orbital, as between the atoms. At the Fermi level it is so large that the named shells are a poor description. Most metals' empty p shells aren't projected on, so their neighbours' counts and shares take in part of that weight."]}, "run_times": {"this_property": ["Our DFT code, r²SCAN single point with density of states (20 atoms, 144 k-points, 1,024-point k-mesh for the density of states): 80 s on 16 vCPUs (Intel Xeon)."]}}